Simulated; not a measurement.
{"what": "the Si 2p and O 1s XPS lines at a defect", "defect": "a vacancy of O", "place": "3.1 Å into the amorphous SiO₂ from interface 2, Si(001) under SiO₂", "stack": "SiO₂ on Si(001)", "series": ["XPS lines: the O vacancy in a stack of SiO₂ on Si(001), by its depth at interface 2, Si(001) under SiO₂"], "model": "The clean cell has 258 atoms and is 12.2 × 12.2 Å in the plane. It repeats 18 Å of Si and 12 Å of amorphous SiO₂, with no vacuum. In the plane the Si has r²SCAN's lattice constant (a = 5.444 Å). The film is one small, fully bonded network of about 2.3 g/cm³, which stands in for the glass. The channel's atoms with one, two and three bonds to O number 2, 6 and 2 at interface 1, and 4, 5 and 2 at interface 2. The cell is one of 48 networks that were annealed by switching bonds under a model of springs, with six H atoms on chosen sorts of site. The learned potential PET-MAD relaxed the lowest, and r²SCAN chose among eight for a low energy, a clean gap, a small field in the channel and a usual density. The cell was aged until 47 anneals and pushes with PET-MAD proposed nothing that r²SCAN put 0.01 eV lower. r²SCAN then relaxed its atoms and its period. A real interface has many local structures, and this is only one.", "method": "XPS binding energies by ΔSCF in VASP 6.6.1, with plane waves to 420 eV and PAW potentials, in the screened hybrid HSE06, the meta-GGA r²SCAN and the GGA PBEsol, each self-consistent. A binding energy is the total energy with one core electron taken from one atom, less the ground state's, with the atoms held. The valence electrons relax about the hole. The hole is spherical and has no spin, and the other core electrons are frozen, so there are no multiplets, spin–orbit splittings, satellites or widths. The structures were relaxed beforehand in our DFT code's HSE06. The runs have the one k-point (¼, ¼, ¼). The electron leaves the cell, and the hole's periodic images are removed by this study's own solution of Komsa and Pasquarello's model, with the layers' calculated optical permittivities. That leaves a lone hole at its nearest interface, with the thick layer on each side going on for ever, and with any layer of under 8.5 Å between them as it is. No layer has free carriers. The defect has the lowest form that a search found near its site, from starts that were built by rule or proposed by learned potentials. It's named as it was built, and its bonds show what it became. Only a few of the added and near atoms have a hole. Most near ones were picked for a bond to an added atom or for the largest change of their potential in our DFT code, so they aren't typical. Each charge has the spin that a search for lower electronic states found in our DFT code, and keeps it with the hole. Of the charges that stayed at the defect, those given are up to three that HSE06 has lowest as the Fermi level crosses the gap of Si, with the one at its top, and the neutral one of a bare O vacancy. None under −4 was tried, and those over +4 only for some impurities and added protons. The defect's own images are removed by that model too, with static permittivities, and its cell is lined up with the clean stack at the far atoms. The PAW files are H, O and Si_GW. VASP's warning from BRMIX comes once, as a charged cell's run starts from neutral atoms' densities, and is harmless there. Where mixing didn't settle, a run went on by direct minimisation, and any error from FEXCP is that first try's.", "known_errors": "Against measurements, this study's HSE06 values (r²SCAN's at metals) were off on average by 0.32 eV (28.4%) in 55 shifts of atoms at interfaces or defects (with the right sign in 50 of the 51 of 0.3 eV or more), 0.33 eV (12.1%) in 16 shifts between layers (with the right sign in 16 of the 16 of 0.3 eV or more) and 0.42 eV (42% of a typical shift of 1 eV) in 38 lines counted from another element's or from a metal's Fermi level. Our marks are 25% with nine right signs in ten for each of the first two groups, and 0.5 eV for the third. By those, the first misses. Without GeO₂'s values, whose miss led us to change Ge's PAW file, the first group was 0.29 eV (26.6%) off, and the first misses. 49 more measured values have no calculated one. A measured peak's assignment to a bonding is itself often inferred, and some were measured on another shell, as Ga's and Ge's 3d. Of the shifts in the first two groups, Si's 36 were 0.20 eV (10.8%) off; O's 12 were 0.50 eV (32.1%) off. As a test of the frozen core, HSE06's shifts between gas molecules were set against all-electron ΔSCF in PySCF: Si 2p was, on average over 5 shifts, 0.26 eV (12%) too large; O 1s was, on average over 15 shifts, 0.02 eV (1%) off. In r²SCAN, a cell of twice the area moved six shifts in three clean stacks by up to 0.04 eV (4% of a shift of 1 eV), and a 4 × 4 mesh of k-points by up to 0.01. A shift between two layers includes this model's interface dipole. Its error can only be judged from the band offsets, which have the functional's own error too. In our DFT code's HSE06 its barrier for holes from Si into amorphous SiO₂, as a mean over its interfaces, is 0.74 eV (17%) under the median of 4 laboratories' measurements. Over this study's defects the size checks average 0.02, 0.03 and 0.07 eV at charges 0, ±1 and ±2 (about 9, 3 and 6% of the initial-state changes), though far-reaching forms have none. At ±3 and ±4, where few have one, the correction for the defect's images averages 0.4 eV (25%). No higher charge has one, so those are the least sure. ", "conventions": "A shift is positive where the binding energy is higher, and counts from a layer's mean line in the clean stack: Si 2p from that of the Si and O 1s from that of the amorphous SiO₂. A mean line is that of the layer's regular inner atoms, with their mean initial state and the mean screening of up to three of them. A shift's initial-state part is that of the core's Kohn–Sham level in the ground state, and its final-state part is the rest, which comes from how the hole is screened. Each binding energy is calculated as a difference from the same line in a gas, and put on an absolute scale by the measured Si 2p at 107.3 eV in SiH₄ (as given in Ozaki, arXiv:1607.05544, 2016) and O 1s at 539.9 eV in H₂O (as given in Huang, J. Chem. Theory Comput., 20, 7990, 2024). A shift uses no measured value. The valence edge of Si is its bulk's, at the layer's middle in the clean stack, in each functional's own bands, and a crystal's includes spin–orbit coupling. Its distance from this cell's last filled level is our DFT code's, with r²SCAN's for PBEsol. A measurement from the Fermi level is higher by that level's height over the edge. An IAO charge is an atom's charge in our DFT code's intrinsic atomic orbitals, in HSE06, without the hole. Atoms keep their numbers in the clean stack. A depth counts from the plane that divides two layers, which an interface's own atoms can lie on either side of. Both interfaces are Si(001) under SiO₂. Added atoms follow the last. A change is an atom's binding energy with the defect, less its own in the clean stack. Places in Å count from the defect's centre, with z across the layers. A size check is what a cell of twice the area, relaxed again, would add to a line's initial-state part, going by the potential at that atom in our DFT code's HSE06. The values don't include it.", "mean_lines_of_the_clean_stack": [{"line": "Si 2p", "layer": "Si", "inner_atoms": 90, "of_which_a_hole_counts_in_the_mean": 1, "shift_eV": "the zero", "Si 2p binding energy from the valence edge of Si, eV": {"HSE06": 99.15, "r²SCAN": 99.29, "PBEsol": 99.62}, "standard_deviation_of_their_initial_state_shifts_in_PBEsol_eV": 0.07, "slope_of_the_layer's_initial_state_shifts_along_z_in_PBEsol_eV_per_nm": 0.03, "part of the line that is screening by the other layers, in the continuum model, eV": 0.02}, {"line": "Si 2p", "layer": "amorphous SiO₂", "inner_atoms": 23, "of_which_a_hole_counts_in_the_mean": 3, "shift_eV": {"HSE06": 4.09, "r²SCAN": 4.21, "PBEsol": 3.82}, "Si 2p binding energy from the valence edge of Si, eV": {"HSE06": 103.24, "r²SCAN": 103.5, "PBEsol": 103.43}, "standard_deviation_of_their_initial_state_shifts_in_PBEsol_eV": 0.13, "slope_of_the_layer's_initial_state_shifts_along_z_in_PBEsol_eV_per_nm": 0.11, "part of the line that is screening by the other layers, in the continuum model, eV": -0.22}, {"line": "O 1s", "layer": "amorphous SiO₂", "inner_atoms": 42, "of_which_a_hole_counts_in_the_mean": 3, "shift_eV": "the zero", "O 1s binding energy from the valence edge of Si, eV": {"HSE06": 532.3, "r²SCAN": 532.63, "PBEsol": 532.79}, "standard_deviation_of_their_initial_state_shifts_in_PBEsol_eV": 0.1, "slope_of_the_layer's_initial_state_shifts_along_z_in_PBEsol_eV_per_nm": 0.11, "part of the line that is screening by the other layers, in the continuum model, eV": -0.22}], "the_same_atoms_in_the_clean_stack": [{"atom": "Si171", "place": "2.3 Å into the amorphous SiO₂ from interface 2", "bonds_angstrom": {"O234": 1.62, "O242": 1.623, "O227": 1.639, "O233": 1.646}, "iao_charge": 1.83, "Si 2p shift, eV": {"HSE06": 4.06, "r²SCAN": 4.16, "PBEsol": 3.75}, "parts_of_PBEsol's_shift_eV": {"initial_state": 1.71, "final_state": 2.04}}, {"atom": "Si147", "place": "4.0 Å into the amorphous SiO₂ from interface 2", "bonds_angstrom": {"O240": 1.612, "O258": 1.62, "O242": 1.624, "O249": 1.624}, "iao_charge": 1.84, "Si 2p shift, eV": {"HSE06": 4.1, "r²SCAN": 4.2, "PBEsol": 3.82}, "parts_of_PBEsol's_shift_eV": {"initial_state": 1.5, "final_state": 2.32}}, {"atom": "O249", "place": "4.8 Å into the amorphous SiO₂ from interface 2", "bonds_angstrom": {"Si168": 1.617, "Si147": 1.624}, "bond_angles_degrees": [125], "iao_charge": -0.92, "O 1s shift, eV": {"HSE06": -0.12, "r²SCAN": -0.14, "PBEsol": -0.13}, "parts_of_PBEsol's_shift_eV": {"initial_state": -0.08, "final_state": -0.05}}], "with_the_defect": [{"charge": "0", "net_spin_moment_mu_B": 0, "Fermi levels at which our DFT code's HSE06 has it lowest of the charges that stayed at the defect, in eV over the valence edge of Si where that layer comes nearest, in a gap of 1.13 eV": [0.0, 1.13], "place": "3.1 Å into the amorphous SiO₂ from interface 2", "new_bonds_angstrom": {"Si147–Si171": 2.42}, "atoms_with_a_hole": [{"atom": "Si171", "which": "1.4 Å from the defect's centre", "place": "2.5 Å into the amorphous SiO₂ from interface 2", "bonds_angstrom": {"O234": 1.633, "O233": 1.664, "O227": 1.664, "Si147": 2.42}, "iao_charge": 1.38, "Si 2p shift, eV": {"HSE06": 3.44, "r²SCAN": 3.48, "PBEsol": 3.17}, "parts_of_PBEsol's_shift_eV": {"initial_state": 1.55, "final_state": 1.62}, "change_eV": {"HSE06": -0.62, "r²SCAN": -0.68, "PBEsol": -0.58}, "parts_of_PBEsol's_change_eV": {"initial_state": -0.16, "final_state": -0.42}, "size_check_eV": -0.02}, {"atom": "Si147", "which": "1.4 Å from the defect's centre", "place": "3.9 Å into the amorphous SiO₂ from interface 2", "bonds_angstrom": {"O240": 1.633, "O249": 1.641, "O258": 1.642, "Si171": 2.42}, "iao_charge": 1.39, "Si 2p shift, eV": {"HSE06": 3.4, "r²SCAN": 3.45, "PBEsol": 3.15}, "parts_of_PBEsol's_shift_eV": {"initial_state": 1.37, "final_state": 1.78}, "change_eV": {"HSE06": -0.7, "r²SCAN": -0.75, "PBEsol": -0.66}, "parts_of_PBEsol's_change_eV": {"initial_state": -0.13, "final_state": -0.53}, "size_check_eV": -0.02}, {"atom": "O249", "which": "2.7 Å from the defect's centre", "place": "4.8 Å into the amorphous SiO₂ from interface 2", "bonds_angstrom": {"Si168": 1.617, "Si147": 1.641}, "bond_angles_degrees": [118], "iao_charge": -0.92, "O 1s shift, eV": {"HSE06": -0.49, "r²SCAN": -0.51, "PBEsol": -0.48}, "parts_of_PBEsol's_shift_eV": {"initial_state": -0.18, "final_state": -0.3}, "change_eV": {"HSE06": -0.37, "r²SCAN": -0.37, "PBEsol": -0.35}, "parts_of_PBEsol's_change_eV": {"initial_state": -0.1, "final_state": -0.25}, "size_check_eV": 0.01}], "near_atoms_angstrom": {"Si147": [0.02, -1.12, -0.81], "Si171": [-1.25, 0.38, 0.61], "O258": [1.21, -0.66, -1.84], "O227": [-0.98, 2.01, 0.77], "O240": [0.31, -2.44, 0.11], "O234": [-1.52, -0.28, 2.08], "O233": [-2.64, -0.13, -0.16], "O249": [-1.24, -1.58, -1.75], "Si168": [-2.73, -1.45, -1.13], "O257": [0.65, 0.09, 3.3], "Si157": [1.38, -0.18, -3.4], "Si173": [-0.36, 3.52, 1.01], "Si3": [-0.9, -0.37, 3.58], "O236": [0.87, 3.78, 0.02], "O220": [0.94, 1.36, -3.6], "O211": [-0.44, 3.18, -2.45], "Si143": [0.37, -4.0, 0.54]}, "PBEsol's initial-state changes of the near atoms' lines, with no hole, eV": {"Si147 2p": -0.13, "Si171 2p": -0.16, "O258 1s": 0.09, "O227 1s": 0.09, "O240 1s": 0.05, "O234 1s": -0.01, "O233 1s": -0.07, "O249 1s": -0.1, "Si168 2p": -0.12, "O257 1s": -0.01, "Si157 2p": 0.07, "Si173 2p": 0.09, "Si3 2p": 0.02, "O236 1s": -0.06, "O220 1s": -0.03, "O211 1s": 0.02, "Si143 2p": 0.05}}], "agreement_of_the_functionals_on_the_changes": {"margin": 0.1, "all methods": {"on_each_atom's_sign": {"agree": 3, "disagree": 0}, "on_each_pair's_order": {"agree": 2, "disagree": 0, "too_close_to_tell": 1}}, "r²SCAN against HSE06": {"on_each_atom's_sign": {"agree": 3, "disagree": 0}, "on_each_pair's_order": {"agree": 2, "disagree": 0, "too_close_to_tell": 1}, "mean_difference": -0.0367, "mean_absolute_difference_as_percent_of_the_mean_size": 6.5, "mean_absolute_difference_in_changes_between_atoms_as_percent_of_their_mean_size": 18.2}, "PBEsol against HSE06": {"on_each_atom's_sign": {"agree": 3, "disagree": 0}, "on_each_pair's_order": {"agree": 2, "disagree": 0, "too_close_to_tell": 1}, "mean_difference": 0.0333, "mean_absolute_difference_as_percent_of_the_mean_size": 5.9, "mean_absolute_difference_in_changes_between_atoms_as_percent_of_their_mean_size": 6.1}}, "median minutes for one hole on 32 CPUs, with each functional starting from the last one's orbitals": {"PBEsol": 4.4, "r²SCAN": 5.5, "HSE06": 21.6}, "run_times": ["single points of the ground state in VASP, in PBEsol, then r²SCAN, then HSE06, 2 runs (257 to 258 atoms): 1,606 to 2,171 s each on 32 vCPUs (AMD EPYC, Intel Xeon).", "single points with a core hole in VASP, in PBEsol, then r²SCAN, then HSE06, 13 runs (257 to 258 atoms): 1,548 to 2,900 s each on 32 vCPUs (AMD EPYC, Intel Xeon)."]}